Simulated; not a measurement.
{"formula": "RaPb5S6", "space_group": "C2/m", "property": "refractive index and optical absorption", "method": {"name": "r²SCAN with spin–orbit coupling, by independent particles, with the shift that would give HSE06's gap without the coupling, and without excitons, local fields or phonons", "program": "dft", "known_error": "In our tests it missed 15 measured gaps of compounds of Tl, Pb or Bi by 0.4 eV on average, mostly too low, and eight refractive indices were 4% too high."}, "notes": ["Each transition is smeared by 0.1 eV, which limits how well an onset is placed.", "The remaining notes are on the crystal's structure and ground state.", "Nearly all the compounds of Ra from which the hull is built are copies of like elements' compounds, so a missing competing phase is likelier than usual.", "Without spin–orbit coupling, the gap in r²SCAN+rVV10 of a compound of Pb, Bi or Po can be far wider than the real one, as it is in PbTe and Bi₂Te₃.", "With spin–orbit coupling a gap in r²SCAN+rVV10 is usually too narrow, so it needn't be nearer the real one than the gap without."], "values": {"refractive_index_at_long_wavelengths": 3.46, "electronic_permittivity": 12.0, "refractive_index_at_589_nm": 4.24, "refractive_index_at_589_nm_by_polarisation": {"at 48° from a": 4.12, "at 28° from c": 4.27, "along b": 4.33}, "birefringence_at_long_wavelengths": 0.062, "birefringence_at_589_nm": 0.21, "abbe_number": null, "onset_of_direct_absorption_at_1_per_μm_eV": 1.33, "onset_above_band_gap_eV": 0.2, "onset_of_direct_absorption_at_10_per_μm_eV": 1.78, "direct_absorption_at_589_nm_per_μm": 19, "efficiency_of_an_ideal_solar_cell_0.5_μm_thick_by_direct_absorption_percent": 28.1}, "structure": {"cell": {"a": 7.478, "b": 12.787, "c": 7.388, "beta": 109.19}, "sites": [["Ra", "2a", 0, 0, 0], ["Pb", "2d", 0, 0.5, 0.5], ["Pb", "4g", 0, 0.3372, 0], ["Pb", "4h", 0, 0.1703, 0.5], ["S", "4i", 0.2711, 0, 0.7538], ["S", "8j", 0.2369, 0.3262, 0.7387]], "relaxed_in": "r²SCAN+rVV10", "starting_structure": "a guess, made by putting other elements into another crystal's structure, with its cell estimated from like compounds, by learned potentials and a fit to DFT's volumes"}, "ground_state": {"method": "r²SCAN+rVV10", "program": "dft", "energy_above_hull_meV_per_atom": 13, "magnetic_order": "none"}, "notes_on_the_results": {"notes": ["Every transition is moved up by 0.24 eV, which without the coupling would make the least direct gap 1.62 eV, as in HSE06. The coupling narrows r²SCAN's least direct gap by 0.48 eV, to 0.89 eV, which the shift makes 1.13 eV. It narrows r²SCAN's band gap by 0.48 eV, and the same change turns the 1.62 eV in HSE06 into 1.13 eV.", "The polarisations' onsets lie close together: their spread, from where one reaches 1 per μm to where all do, is 0.02 eV.", "Up to 8 eV, the mean ε₂, smoothed by 0.1 eV, has a peak of 19 at 3.3 eV.", "Light of 589 nm lies above the direct gap, so the index there is the real part of a complex one, which we haven't tested and which can change fast with the wavelength. The mean index doesn't rise from 656 nm to 486, where it is 4.14 and 3.99, so it has no Abbe number.", "Sunlight (AM1.5G) offers 43.2 mA/cm² above the band gap of 1.13 eV, of which a film 500 nm thick on a mirror, with no reflection at its front, absorbs 36.6. With only the radiative loss of a perfect absorber with that gap, a film's efficiency would be 28.1%.", "Without the coupling, by the same functional and shift, absorption would reach 1 per μm at 1.84 eV, which is 0.22 eV above its band gap of 1.62 eV; the spread between polarisations would be 0.15 eV; at 589 nm the absorption would be 5.3 per μm and the index 3.97; a film's efficiency would be 23.8%."]}, "run_times": {"this_property": ["r²SCAN single point, 2 runs (12 atoms): 15 s (3×3×3 k-mesh) and 37 s (5×5×5 k-mesh) on 4 vCPUs (Intel Xeon).", "r²SCAN single point with band energies (12 atoms, 3×3×3 k-mesh, bands at 76 k-points): 8 s on 16 vCPUs (AMD EPYC).", "r²SCAN single point with band energies, 2 runs (12 atoms, 3×3×3 k-mesh): 23 s (bands at 32 k-points) and 23 s (bands at 17 k-points) on 4 vCPUs (Intel Xeon).", "HSE06 single point with band energies (12 atoms, 60 k-points, bands at 6 k-points): 34 s on 32 vCPUs (Intel Xeon).", "r²SCAN+SOC single point with band energies (12 atoms, 3×3×3 k-mesh, with a search for the band edges over many further k-points): 2.6 min on 16 vCPUs (AMD EPYC).", "r²SCAN+SOC single point with independent-particle optics (12 atoms, 5×5×5 k-mesh, 10×10×10 k-mesh for the optics, 130 empty bands): 44 min on 32 vCPUs (Intel Xeon).", "r²SCAN single point with independent-particle optics (12 atoms, 5×5×5 k-mesh, 10×10×10 k-mesh for the optics, 65 empty bands): 79 s on 16 vCPUs (AMD EPYC).", "r²SCAN single point with independent-particle optics (12 atoms, 60 k-points, 65 empty bands, k·p interpolation between the k-points): 15 min on 4 vCPUs (Intel Xeon).", "Together these used 26 vCPU-hours."]}}